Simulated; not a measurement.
{"formula": "Rb2Sb2Se3S", "space_group": "P1", "property": "point defect", "of": {"defect": "F on S's site"}, "method": {"name": "r²SCAN+rVV10 supercell at one k-point, searched from several starting structures in PBEsol, corrected for its size, and set against HSE06's band edges", "program": "VASP 6.6.1, with our DFT code for the band edges and the permittivity, and pydefect 0.10.1 for the correction"}, "notes": ["Charges from +1 to −1 were calculated, in a supercell of 48 atoms whose images lie 12.6 Å apart. There, at one mean-value k-point, away from Γ, VASP relaxed ten defect structures with PBEsol, and then, with r²SCAN+rVV10, the best at each charge that the defect held. A relaxation stops, often at its first step in the second functional, once it is predicted to gain under 4 meV more in the first or 8 meV in the second, and that gain is counted. One that runs out of steps may have up to 50 meV left. The size correction (after Kumagai and Oba) uses a static permittivity of 5 to 32 by axis.", "Only the nearest neighbours are listed, so longer bonds may be left out.", "The remaining notes are on the crystal's structure and ground state.", "The gap in r²SCAN+rVV10 is typically 20 to 30% too narrow, by our tests."], "caution": "Some of these results are doubtful; see the notes after them.", "values": {"stable_charges": null, "transition_levels": null, "formation_energy_with_fermi_level_at_valence_band_top_eV": null, "formation_energy_with_fermi_level_in_mid_gap_eV": null}, "structure": {"cell": {"a": 6.63, "b": 6.794, "c": 7.117, "alpha": 113.72, "beta": 106.92, "gamma": 93.58}, "sites": [["Rb", "1a", 0, 0, 0], ["Rb", "1a", 0.3137, 0.7146, 0.4805], ["Sb", "1a", 0.5668, 0.44, 0.9929], ["Sb", "1a", 0.7319, 0.2567, 0.4662], ["Se", "1a", 0.3674, 0.2346, 0.5242], ["Se", "1a", 0.8017, 0.6285, 0.4579], ["Se", "1a", 0.9313, 0.4637, 0.9297], ["S", "1a", 0.5105, 0.0928, 0.0101]], "relaxed_in": "r²SCAN+rVV10", "starting_structure": "a calculated one from the Open Quantum Materials Database"}, "ground_state": {"method": "r²SCAN+rVV10", "program": "our DFT code", "energy_above_hull_meV_per_atom": 21, "magnetic_order": "none"}, "notes_on_the_results": {"notes": ["The band edges are HSE06's, by our DFT code, 2.1 eV apart. Aligned by the mean electrostatic potential, HSE06's valence-band top lies 0.22 eV below r²SCAN+rVV10's, and its conduction-band bottom 0.28 eV above r²SCAN+rVV10's, whose gap is 1.64 eV with the supercell's settings. These values leave out spin–orbit coupling, which narrows the ground state's gap by 0.05 eV. Unless it is said below, a deep level stays put while those edges move, so its depth changes by that edge's shift.", "The defect's levels aren't settled, since at a charge of −1 the whole cell rearranged. Started from the same rearrangement, the perfect supercell gains nothing that matters in PBEsol, so the rearrangement is the defect's own, and reaches too far for this cell.", "The study goes on without counting those runs of the defect, so none of the numbers below is settled. That leaves no calculated state at a charge of −1, though one there may be stable. It may lie far lower, so any formation energy below may be far too high, and any charge beyond those that were calculated is a guess. As the Fermi level rises through the gap, the defect's charge goes from +1 to 0. (+1/0) lies 1.47 eV above the valence-band top and 0.67 eV below the conduction-band bottom: its electron traps itself on a single Sb (one with 1 F and 3 Se neighbours). That comes from the closed shell's own orbital, counted from the band edge, which avoids the self-interaction that spreads such a carrier. This level moves with that edge, so HSE06's shift is no part of its depth.", "At a charge of +1, it has 1 Sb at 2.03 Å and 2 Rb at 2.92 to 3.03 Å, where S had 2 Sb at 2.42 to 2.84 Å and 3 Rb at 3.37 Å (of which 1 Rb is now 3.89 Å away and 1 Sb is now 3.68 Å away), and lies 0.7 Å off the site. At a charge of 0 the defect has the trapped electron. 44% of its orbital is on one Sb, with 28% in all on two Se nearby. The Sb's bond to F, of 2.03 Å, lengthens by 1.28 Å, and its 3 bonds to Se, of 2.52 to 2.95 Å, change by between −0.17 and +0.16 Å. The Sb moves 0.53 Å relative to those neighbours. A bond breaks between one F and one Sb, which part from 2.03 to 3.31 Å. A bond forms between one F and one Sb, which close from 3.68 to 2.20 Å.", "Formation energy, not settled: 0.64 eV with the Fermi level in mid-gap (−0.43 eV at the valence-band top and 1.04 eV at the conduction-band bottom), under the conditions of growth that favour the defect most, with chemical potentials, counted from the elements at 0 K, of −3.77 eV for F and −0.71 eV for S, in equilibrium with elemental Sb, solid RbSbS₂ from the Materials Project, solid RbF from the Materials Project and solid Rb₂SbF₅ (structure by analogy). Where the energy is below zero, the defect would form until it had moved the Fermi level. These energies put the crystal 21 meV per atom above its competing phases of other formulas, which is within the functional's error, so it is taken as level with them, which narrows the chemical potentials' range or fixes them.", "At a charge of 0 the defect can capture a hole from the valence-band top, which frees 1.47 eV. Its luminescence isn't settled, since its levels aren't, so these numbers are only for information. The atoms then move, by 12.9 amu^½ Å in mass-weighted distance, and give 1.20 eV to phonons, so the emission peaks at 0.27 eV. Of that relaxation, 0.13 eV is the correction for the cell's size, mostly for the ions' polarisation beyond it. The motion and its forces are only those within the cell. By the forces that set off that motion, the phonons' mean energy is 7 meV, and so the Huang–Rhys factor is 173. That makes the band 0.21 eV wide at half its height in the cold, and 0.59 eV at 300 K. The two states' parabolas cross 0.02 eV up, which is the classical barrier to capture without light. Any error in HSE06's gap passes into these energies.", "At a charge of −1 at least one starting structure didn't settle, or rearranged the whole cell, and is left out.", "These further numbers aren't settled. A state at a charge of −1 isn't counted, since the whole cell rearranged. If it is counted, then by r²SCAN+rVV10's own states, at +1 and −1, without the trapped one, (+1/−1) lies 0.72 eV below the conduction-band bottom."], "on_the_method": {"known_error": "Twenty donors' levels were 0.15 eV from measured ones on average, but the seven deeper than 0.1 eV were 0.4 off and the worst 1.4; formation energies were 0.5 eV off for Schottky and Frenkel pairs, nearly all in halides, and a like calculation of neutral oxygen vacancies was 0.8 eV off."}}, "run_times": {"this_property": ["Our DFT code, r²SCAN single point (8 atoms, 36 k-points): 9 s on 4 vCPUs (Intel Xeon).", "Our DFT code, r²SCAN single point (8 atoms, 150 k-points): 10 s on 16 vCPUs (Intel Xeon).", "Our DFT code, r²SCAN single point with band energies (8 atoms, 36 k-points, bands at 155 k-points): 17 s on 16 vCPUs (Intel Xeon).", "Our DFT code, r²SCAN single point with band energies, 4 runs (8 atoms): from 15 s (36 k-points, bands at 15 k-points) to 26 s (36 k-points, bands at 80 k-points) on 4 vCPUs (Intel Xeon), summing to 81 s.", "Our DFT code, HSE06 single point with band energies (8 atoms, 48 k-points, bands at 3 k-points): 3.4 min on 16 vCPUs (Intel Xeon).", "Our DFT code, r²SCAN DFPT Γ-point phonons, permittivity and Born charges with their ground state (8 atoms, 4×4×4 k-mesh, further k-points of its own for the field's response): 54 s on 16 vCPUs (AMD EPYC).", "pydefect, finite-size charge corrections, 13 runs: 1 to 2 s each on 4 vCPUs (AMD EPYC), summing to 25 s.", "Its runs, timed or not, include those on the perfect crystal, and any on an element, but not those behind its hull of competing phases."]}}